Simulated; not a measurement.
{"property": "how strain changes a hop's barrier", "host": "bixbyite In2O3", "formula": "In2O3", "defect": "La on a site of In paired with a vacancy of In", "symbol": "La_In–v_In", "method": "Plane-wave PAW DFT, in a supercell of 160 sites with one k-point away from Γ, Gaussian smearing of 0.01 eV and no symmetry, at 0 K and without vibrations, dispersion or spin–orbit coupling. The starts are the lowest form and the highest saddle of the lowest path for long-range travel that a search with elastic bands had found in r²SCAN, without strain and with an older build. That path keeps the vacancy within 5.0 Å of the guest. r²SCAN relaxed the atoms to 0.005 eV/Å without strain, and to 0.01 at each strain of the series. The saddle, to twice those forces, came from a minimum-mode search that tested its curvature and order once but not its ends, and was mostly followed by relaxations across that mode and our own Newton steps along it. HSE06 and PBEsol each moved the atoms again, without strain. Each method has its own lattice and elastic constants, and its cutoff's middle is 570 eV in r²SCAN, 510 eV in HSE06 and 510 eV in PBEsol. Each relaxed cell was searched for lower electronic states. A strained one starts from the unstrained structure and magnetic order, so another form may come lower under strain. Dipoles come from the stress less the perfect supercell's, averaged over the defect's own symmetry. Charged formation energies have Kumagai and Oba's correction, with r²SCAN's static permittivity and its slope in the strain. Their dipoles take the band edge's own slope, in place of the program's estimated offset. A barrier is a plain difference of energies.", "known_error": "This kind missed its check against measurements. The main methods missed five measured migration volumes, all small, by 93% of their mean size on average. Only one was in a host with a gap, germanium, where r²SCAN has the right sign but over twice the size. No saddle's anisotropy was checked. A migration volume can depend on the supercell's size, mostly in oxides and Ge. In r²SCAN a larger supercell changed 13 of 77 migration volumes by over 10% and 0.5 Å³, with a median of 19% among those. Ten of them were among the 32 in oxides, and two among the five in Ge.", "definitions": "Strain and stress are positive in tension. The conventional cell's a lies along x and its b in the plane of x and y, and tensors are listed as xx, yy, zz, yz, xz and xy. The elastic dipole is minus the formation energy's slope in the strain, with the atoms' chemical potentials fixed. The relaxation volume is that energy's slope in the pressure, where 1 Å³ is 6.24 meV/GPa. It's the crystal's change of volume at a fixed number of sites. An atom's listed neighbours are only its nearest, and may leave out bonds that are over about a tenth longer. So these volumes and the series leave out the new site that a vacancy's atom may take elsewhere, which its formation volume and enthalpy would include. A charged defect's values depend on where its electrons go, and have the Fermi level tied to the valence band's top unless they name the conduction band. Where a strain splits either edge, dipoles and slopes take its mean. The barrier is the saddle's energy over the lowest form's, which needn't lie beside it, and leaves out the defect's formation. The migration dipole is the saddle's less the mean over the lowest form's orientations, and a positive migration volume means that pressure raises the barrier. Under biaxial strain the crystal is a film on the named plane with a free face, and under uniaxial stress a bar along the named direction with free sides, both by linear elasticity. Slopes are for the printed orientation under each equivalent plane or direction. The series takes at each sign the one that lowers the energy most, as if the defect could turn, and does so for the form and the saddle separately, so it gives the easiest copy of this hop, which needn't be enough for long-range travel. The barrier's slopes hold only while a strain splits the lowest form's orientations by less than kT.", "notes": ["Another saddle on the path lay within 0.15 eV of this one, and could become the highest under strain.", "Another form lay within 0.15 eV of the lowest, and could fall below it under strain.", "This charge needn't be the stable one at a given Fermi level."], "host_crystal": {"space_group": "Ia-3", "a_b_c_Å": {"r²SCAN": [10.157, 10.157, 10.157], "HSE06": [10.139, 10.139, 10.139], "PBEsol": [10.161, 10.161, 10.161]}, "volume_per_atom_Å3": {"r²SCAN": 13.1, "HSE06": 13.03, "PBEsol": 13.11}, "bulk_modulus_GPa": {"r²SCAN": 169, "HSE06": 171, "PBEsol": 159}, "elastic_constants_in_r²SCAN_GPa": {"C11": 254, "C12": 127, "C44": 65}, "band_gap_eV": {"r²SCAN": 1.67, "HSE06": 2.64, "PBEsol": 1.04}, "gap_under_pressure_meV_per_GPa": {"r²SCAN": 33.7, "HSE06": 37.1, "PBEsol": 33.1}}, "lowest_form": {"charge": -3, "net_spin_μB": 0, "structure_in_r²SCAN": {"point_group_within_0.1_Å": "1", "in_words": "One La has 6 O at 2.23 to 2.50 Å, and lies 0.26 Å from a site of In, which in the perfect crystal has 6 neighbours at a mean 2.19 Å. A site of In, which in the perfect crystal has 6 neighbours at a mean 2.18 Å, is empty, with 5 O at 2.31 to 2.49 Å and 1 O at 2.76 Å from its middle. The host's other largest moves are O by 0.64 Å, O by 0.32 Å and O by 0.30 Å.", "nearest_atoms_Å": ["La 1.16 0.02 -1.02", "O -0.20 -1.61 -0.35", "O 0.28 1.98 -0.22", "O 0.15 1.01 -2.87", "O -2.62 -1.61 2.17", "O 2.53 -1.02 -2.76", "O -2.29 1.45 2.61", "O -2.73 1.16 -0.48", "O 3.09 1.40 -0.27", "O 0.48 -1.19 2.49", "O 2.69 -1.56 0.15"]}, "Bader_charges_and_volumes_in_r²SCAN": "La +2.12 e and 18.8 Å³; the perfect host's In +1.96 e and 12.3 Å³; the perfect host's O -1.30 e and 13.6 Å³", "elastic_dipole_eV": {"r²SCAN": [18.1, 23.5, 20.8, 1.2, 4.4, 0.3], "HSE06": [20.0, 25.3, 22.5, 1.1, 4.1, 0.1], "PBEsol": [16.2, 20.7, 18.3, 1.0, 3.8, 0.2]}, "relaxation_volume_Å3": {"r²SCAN": 19.7, "HSE06": 21.2, "PBEsol": 18.5}, "relaxation_volume_with_the_Fermi_level_at_the_conduction_band_Å3": {"r²SCAN": 3.5, "HSE06": 3.4, "PBEsol": 2.6}}, "saddle": {"charge": -3, "net_spin_μB": 0, "structure_in_r²SCAN": {"point_group_within_0.1_Å": "1", "in_words": "One La has 6 O at 2.30 to 2.49 Å, and lies on a site of In, which in the perfect crystal has 6 neighbours at a mean 2.19 Å. One In lies between the sites, with 3 O at 1.92 to 2.11 Å. A site of In, which in the perfect crystal has 6 neighbours at a mean 2.19 Å, is empty, with 6 O at 2.24 to 2.55 Å from its middle. A site of In, which in the perfect crystal has 6 neighbours at a mean 2.19 Å, is empty, with 3 O at 2.23 to 2.27 Å and 3 O at 2.45 to 2.71 Å from its middle. The host's other largest moves are O by 0.56 Å, O by 0.52 Å and In by 0.30 Å.", "nearest_atoms_Å": ["In -0.80 -0.78 0.32", "La 1.24 2.03 -0.69", "O -0.76 1.11 -0.03", "O 0.07 -2.54 0.16", "O -2.67 -1.69 0.66", "O 2.47 -1.62 2.48", "O -2.35 0.81 -2.26", "O 2.61 0.57 0.45", "O -0.53 -1.69 2.73", "O 0.15 -1.65 -2.66", "O 2.42 1.03 -2.43", "O 0.05 3.17 -2.37", "O 2.91 3.54 0.16", "O -2.88 -2.12 -2.36", "O -0.06 1.32 2.87", "O -0.06 3.76 0.54", "In -1.39 -3.27 1.53"]}, "Bader_charges_and_volumes_in_r²SCAN": "La +2.12 e and 18.5 Å³; In +1.83 e and 16.1 Å³", "elastic_dipole_eV": {"r²SCAN": [24.7, 29.4, 18.4, 1.4, -3.0, -2.2], "HSE06": [27.3, 32.2, 21.1, 1.2, -2.8, -2.2], "PBEsol": [21.5, 26.0, 15.9, 1.2, -2.7, -2.0]}, "relaxation_volume_Å3": {"r²SCAN": 22.9, "HSE06": 25.2, "PBEsol": 21.3}, "relaxation_volume_with_the_Fermi_level_at_the_conduction_band_Å3": {"r²SCAN": 6.7, "HSE06": 7.3, "PBEsol": 5.3}}, "hop": {"largest_moves_between_its_ends": "In by (2.2, 0.3, 2.5) Å", "barrier_eV": {"r²SCAN": 2.48, "HSE06": 2.44, "PBEsol": 2.27}, "migration_dipole_eV": {"r²SCAN": [4.0, 8.7, -2.3, 1.4, -3.0, -2.2], "HSE06": [4.7, 9.7, -1.4, 1.2, -2.8, -2.2], "PBEsol": [3.2, 7.7, -2.5, 1.2, -2.7, -2.0]}, "migration_volume_Å3": {"r²SCAN": 3.3, "HSE06": 4.1, "PBEsol": 2.8}, "slopes_of_the_barrier": {"meV_per_%_of_biaxial_strain": {"(0 0 1)": {"r²SCAN": -149, "HSE06": -158, "PBEsol": -133}, "(0 1 0)": {"r²SCAN": 69, "HSE06": 61, "PBEsol": 69}, "(1 0 0)": {"r²SCAN": -24, "HSE06": -36, "PBEsol": -20}}, "meV_per_%_of_strain_under_uniaxial_stress": {"[1 1 0]": {"r²SCAN": -22, "HSE06": -25, "PBEsol": -18}, "[1 -1 0]": {"r²SCAN": -79, "HSE06": -82, "PBEsol": -71}, "[1 0 -1]": {"r²SCAN": -16, "HSE06": -17, "PBEsol": -12}, "[1 0 1]": {"r²SCAN": 63, "HSE06": 58, "PBEsol": 59}, "[0 1 -1]": {"r²SCAN": 10, "HSE06": 4, "PBEsol": 9}, "[0 1 1]": {"r²SCAN": -26, "HSE06": -28, "PBEsol": -22}}}, "classical_rates_with_an_assumed_prefactor_of_1e13_per_s": {"at_400_°C": {"log10_of_hops_per_s": {"r²SCAN": -5.6, "HSE06": -5.2, "PBEsol": -4.0}, "factor_at_1_GPa_of_pressure": {"r²SCAN": 0.7, "HSE06": 0.65, "PBEsol": 0.74}, "range_of_the_methods_in_decades": 1.6}}}, "agreement_of_the_methods": "Each of the defect's volumes and slopes has 3 methods. Of the 14 that aren't close to zero, they agree on every sign, and their range is a median 23% of the largest size.", "series_in_r²SCAN": {"hydrostatic_pressure": {"volume_change_%": [-1.5, 0.0, 1.5], "pressure_GPa": [2.63, 0.0, -2.44], "lowest_form": {"mean_distance_from_La_to_its_6_nearest_O_Å": [2.37, 2.378, 2.387], "mean_distance_from_an_empty_site_of_In_to_its_neighbours_Å": [2.45, 2.483, 2.514]}, "saddle": {"mean_distance_from_La_to_its_6_nearest_O_Å": [2.354, 2.363, 2.371], "mean_distance_from_an_empty_site_of_In_to_its_neighbours_less_any_that_has_left_its_site_Å": [2.365, 2.388, 2.41]}, "barrier_eV": [2.527, 2.482, 2.424]}, "biaxial_strain_on_(0 0 1)_unless_another_is_named": {"strain_%": [-2.0, -1.0, 0.0, 1.0, 2.0], "stress_GPa": [-5.35, -2.6, 0.0, 2.47, 4.81], "volume_change_per_unit_strain": 1.0, "lowest_form": {"plane": ["(0 1 0)", "(0 1 0)", null, "(1 0 0)", "(1 0 0)"], "mean_distance_from_La_to_its_6_nearest_O_Å": [2.378, 2.378, 2.378, 2.388, 2.397], "mean_distance_from_an_empty_site_of_In_to_its_neighbours_Å": [2.435, 2.458, 2.483, 2.505, 2.529]}, "saddle": {"plane": ["(0 1 0)", "(0 1 0)", null, "(0 0 1)", "(0 0 1)"], "mean_distance_from_La_to_its_6_nearest_O_Å": [2.35, 2.356, 2.363, 2.37, 2.379], "mean_distance_from_an_empty_site_of_In_to_its_neighbours_less_any_that_has_left_its_site_Å": [2.353, 2.369, 2.388, 2.402, 2.417]}, "barrier_eV": [2.474, 2.472, 2.482, 2.385, 2.283]}, "uniaxial_stress_along_[1 1 0]_unless_another_is_named": {"strain_%": [-1.0, 0.0, 1.0], "stress_GPa": [-1.76, 0.0, 1.7], "volume_change_per_unit_strain": 0.34, "lowest_form": {"direction": ["[1 0 -1]", null, "[1 0 1]"], "mean_distance_from_La_to_its_6_nearest_O_Å": [2.38, 2.378, 2.381], "mean_distance_from_an_empty_site_of_In_to_its_neighbours_Å": [2.479, 2.483, 2.495]}, "saddle": {"direction": ["[1 0 1]", null, "[1 -1 0]"], "mean_distance_from_La_to_its_6_nearest_O_Å": [2.362, 2.363, 2.366], "mean_distance_from_an_empty_site_of_In_to_its_neighbours_less_any_that_has_left_its_site_Å": [2.382, 2.388, 2.393]}, "barrier_eV": [2.496, 2.482, 2.441]}}, "run_times": ["r²SCAN relaxation and search for lower states of the perfect supercell, in the DFT code (160 atoms): 91 s on 16 vCPUs (AMD EPYC).", "r²SCAN relaxation and search for lower states, in the DFT code (159 atoms): 88 s on 16 vCPUs (AMD EPYC).", "r²SCAN relaxations and searches for lower states under strain of the perfect supercell, in the DFT code, 7 runs (160 atoms): 141 to 301 s each on 16 vCPUs (AMD EPYC).", "r²SCAN relaxations and searches for lower states under strain, in the DFT code (159 atoms): 627 s on 16 vCPUs (AMD EPYC).", "r²SCAN saddle search and search for lower states, in the DFT code (159 atoms): 335 s on 16 vCPUs (AMD EPYC).", "r²SCAN saddle searches and searches for lower states under strain, in the DFT code (159 atoms): 1,416 s on 16 vCPUs (Intel Xeon).", "HSE06 relaxation and search for lower states of the perfect supercell, in the DFT code (160 atoms): 33 s on one H200.", "HSE06 relaxation and search for lower states, in the DFT code (159 atoms): 32 s on one H200.", "HSE06 saddle search and search for lower states, in the DFT code (159 atoms): 36 s on one H200.", "PBEsol relaxation and search for lower states of the perfect supercell, in the DFT code (160 atoms): 94 s on 8 vCPUs (AMD EPYC).", "PBEsol relaxation and search for lower states, in the DFT code (159 atoms): 228 s on 8 vCPUs (Intel Xeon).", "PBEsol saddle search and search for lower states, in the DFT code (159 atoms): 266 s on 8 vCPUs (Intel Xeon)."]}